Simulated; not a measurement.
{"formula": "Na2CuInF8", "space_group": "P-1", "property": "band gap", "method": {"name": "HSE06, without phonons or spin–orbit coupling, but for the values that name the coupling", "program": "our DFT code", "known_error": "In our one test on a compound with trivalent Cu, Ag or Au, the mixed-valent AgO, HSE06's gap was a few tenths of an eV narrower than the measured one, though it often overstates other metals' gaps between d levels."}, "notes": ["If this gap lies between the filled and the empty d levels of Cu, HSE06 may overstate it, since in pyrite it sets such levels over 1 eV farther apart than GW does (Zhang and Jiang, 2021, Front. Chem. 9, 747972).", "HSE06's band edges were sought on its k-mesh, at points where the ground state's bands lie at or near their edges, and where its own levels pointed to a narrower gap. So a place that symmetry doesn't fix is usually taken from those bands, and is only rough.", "Coordinates of k are in the reciprocal axes of the conventional cell."], "structure": {"cell": {"a": 4.186, "b": 5.286, "c": 6.977, "alpha": 84.48, "beta": 87.81, "gamma": 83.67}, "sites": [["Na", "2i", 0.4579, 0.5145, 0.7489], ["Cu", "1a", 0, 0, 0], ["In", "1b", 0, 0, 0.5], ["F", "2i", 0.0899, 0.2735, 0.2795], ["F", "2i", 0.1222, 0.1636, 0.7795], ["F", "2i", 0.3436, 0.7773, -0.0032], ["F", "2i", 0.415, 0.7696, 0.4667]], "relaxed_in": "r²SCAN", "starting_structure": "a calculated one from the Alexandria database"}, "values": {"band_gap_eV": 3.09, "gap_type": "indirect", "valence_top_at": "near k = (0.43, 0, 0.24)", "conduction_bottom_at": "zone-boundary point k = (0.5, 0.5, 0.5)", "least_direct_gap_eV": 3.15, "least_direct_gap_at": "near k = (0.43, 0.4, 0.3)", "band_gap_with_spin_orbit_eV": 3.08}, "ground_state": {"method": "r²SCAN", "program": "our DFT code", "energy_above_hull_meV_per_atom": 78, "band_gap_eV": 1.43, "magnetic_order": "none"}, "repeats": [{"of": "relaxation and ground state", "report": ["VASP relaxed Na₂CuInF₈ again in r²SCAN, from our DFT code's structure but with its own starting spins, with VASP's own PAW files and energies of the elements. Our DFT code's values are in brackets.", "It has space group P-1, with a = 4.170 Å (4.186 Å), b = 5.278 Å (5.286 Å), c = 6.979 Å (6.977 Å), α = 84.42° (84.48°), β = 87.82° (87.81°), γ = 83.70° (83.67°), and no atom shifted by more than 0.009 Å within the cell.", "Formation energy: −2.459 eV per atom (−2.450).", "Volume: 12.66 Å³ per atom (12.72).", "Gap in HSE06: 3.06 eV (3.09).", "Gap in r²SCAN: 1.36 eV (1.43).", "For the gap, VASP ran HSE06 on a coarse k-mesh. Its gap is corrected by the change in our DFT code's from that mesh to the ground state's, which is under 0.01 eV."], "run_times": {"this_calculation": ["The learned potential PET-OMat, finite-difference Hessian to precondition DFT's relaxation (12 atoms): 12 s on 4 vCPUs (AMD EPYC).", "Our DFT code, HSE06 single point with band energies (12 atoms, 18 k-points, bands at 3 k-points): 9 s on 16 vCPUs (Intel Xeon)."]}}, {"of": "a study of the band edges with spin–orbit coupling", "report": ["VASP calculated the crystal again in r²SCAN with spin–orbit coupling, self-consistently and with no atom moved. VASP's levels were taken at the k-points of our DFT code's edges. The bands without the coupling are our DFT code's.", "Band gap with the coupling: 1.37 eV, indirect, from a point near k = (0.42, 0, 0.08) to the zone-boundary point k = (0.5, 0.5, 0.5). Here k is in the reciprocal axes of the conventional cell.", "Without the coupling, neither edge is a threefold level that lies clear of the other bands, so no split-off energy is given.", "The crystal has an inversion, which with time reversal keeps every level twofold, so no band's spins are split."]}], "notes_on_the_results": {"notes": ["The gap with spin–orbit coupling is HSE06's, less the 0.01 eV that the coupling takes from the gap in r²SCAN on this structure.", "In hindsight, the test on AgO probably shows no error of HSE06's."]}, "run_times": {"this_property": ["Our DFT code, HSE06 single point with band energies (12 atoms, 105 k-points, bands at 11 k-points): 22 s on 16 vCPUs (Intel Xeon).", "Our DFT code, r²SCAN+SOC single point with band energies (12 atoms, 72 k-points, with a search for the band edges over many further k-points): 14 s on 16 vCPUs (Intel Xeon).", "Together these used 9.6 vCPU-minutes.", "Of these, the runs added for a study of the band edges with spin–orbit coupling (methods run: r²SCAN+SOC) used 3.7 vCPU-minutes.", "A calculation may also rest on runs that weren't added for it."]}}